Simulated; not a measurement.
{"what": "The least recoil energy that knocks SiF off a surface, as in sputtering and in the ion step of plasma atomic layer etching", "surface": "bare Si(100), with buckled dimers (p(2×2)), then modified (added F: 4 in the cell, or 3.4 per nm²)", "kick": "It's given to the group SiF, led by its Si, along the outward normal. All its atoms get the same velocity, whereas a real collision usually hits one. Of a recoil of the Si alone, only 60% would be the motion of the group as a whole, so its threshold could be quite different.", "series": "Other records change the material, its ending, the modifier, its coverage, the kicked atoms or the angle.", "method": "Born–Oppenheimer molecular dynamics in plane-wave PAW DFT, with r²SCAN in VASP, a cutoff of 400 eV and no dipole correction. It has a shifted 2×2 mesh, Gaussian smearing of 0.08 eV, whose free energy it follows, and the PAW files F, H and Si.", "search": "The kicked atoms are given one common velocity, and the rest start still, at 0 K. Velocity Verlet moves them on VASP's forces, with no thermostat and a time step that keeps each move under about 0.1 Å. As bonds stretch, the electrons are solved again from spin-polarised starts, and a lower state is taken. A trial near the threshold then goes back to about where that state became the lower. The energy that it still gains is added to the outward motion of the kicked atoms and their ligands. A trial ends once the leading atom has turned back, or has come clear, with whatever it carries, by 2.5 Å more than the covalent radii's sum and at least 4 Å, or by 0.8 Å less once it's over the whole slab and pulled by under 0.2 eV/Å. One that does neither in 1.6 ps or 700 steps, or that nears the slab's next image, counts as not leaving. One that is clear counts as leaving if it has energy to spare. That is its kinetic energy along the normal, less the binding that remains and the numerical drift of the total energy, of which a hot molecule, or one with atoms that weren't kicked, is charged only its rise's share. The binding comes from the slab and the fragment calculated apart, each neutral and as it stands. Kicks are tried until one that takes it off and one that doesn't lie within 6%. That assumes that a stronger kick never does less, which can fail where the atom runs into others or can take them with it. Where that seemed likely, a weaker kick was tried too.", "limits": "This is one site and one direction, and counts only the first flight. What leaves is taken to be neutral, and the electrons stay in their lowest state that was found. Their total spin is free to change, which a real flight may be too quick for, and would then cost more. There are no vibrations, which would spread the threshold, and no spin–orbit coupling, which would lower it for a heavy open-shell atom. It isn't the ion energy at which sputtering begins, since an ion passes on only part of its energy, and that has to be turned outwards.", "check_against_measurements": "Three thresholds in r²SCAN were checked against electron-beam damage. A threshold's largest part is the energy to free an atom, which was checked by 24 elements' cohesive energies, without zero-point or spin–orbit terms. In r²SCAN those are a mean of 0.36 eV (6%) off, and the differences between elements 0.51 eV (25%), of which 94% have the right sign. The three thresholds meet the marks that were set beforehand, but those differences miss theirs, of 20%, so a comparison between elemental solids is rough. Si's own cohesive energy is 4.67 eV, 0.2% over its sublimation enthalpy at 298 K (CODATA, 1989). Its bonds to other elements weren't checked.", "slab": "F₄H₁₆Si₅₆, over 118 Å². The slab was cut from the bulk crystal, with 7 atomic layers and an H-capped back. The lowest 2 layers and their H are held. Of the surface before its modification: The p(2×2) buckling stands in for the real face's closely related c(4×2). The modified layer is the lowest, in r²SCAN+rVV10 in our DFT code, of those that learned potentials proposed after 5,280 trial structures. A plasma leaves a layer that is less ordered, and often thicker. Its lattice is r²SCAN+rVV10's, from our DFT code. Its free atoms were relaxed in r²SCAN in VASP, to a largest force of 0.04 eV/Å.", "threshold_in_r²SCAN": {"eV": 8.33, "between_eV": [8.103, 8.549], "found": "as the middle of those two kicks, to within 2.7%", "the_Si_leaves_just_above_it_as": "SiF", "ratio_to_the_frozen_removal_energy": 1.34, "note": "After a kick of 8.103 eV, SiF turns back, with any bonds to the slab stretched far or broken. It then still has 0.8 eV of sideways motion, and wasn't followed further, so it might bounce off, and a kick under this threshold remove it in the end."}, "the_kicked_atoms": {"about": "In r²SCAN, before the kick. Bonds are judged by distance, up to 1.25 times the covalent radii's sum, but none is counted between a compound's cations, and only one for an H on a non-metal. Bader's charges scatter by about 0.1 e between like atoms, and divide a bond between the host's own atoms unreliably.", "kicked_mass_Da": 47.1, "depth_of_the_Si_under_the_highest_atom_Å": 1.52, "bonds_to_the_rest_Å": {"Si–Si": [2.35, 2.35, 2.42]}, "bonds_within_the_group_Å": {"Si–F": [1.61]}, "Bader_charges_e": {"the_kicked_Si": 0.78, "the_whole_group": -0.07, "mean_of_the_atoms_that_hold_it": {"Si": 0.29}}, "the_slab's_gap_on_these_k_points_eV": 0.75}, "frozen_removal_energy": {"about": "The energy to take the kicked atoms far away with every atom frozen, theirs and the slab's, as single points on the r²SCAN structure. The slab and the free atoms are each neutral, and each the lowest that a few starting spins led to. The other methods start from r²SCAN's electronic states, and only rVV10 has long-range dispersion. Nothing relaxes, so it's more than a desorption energy.", "eV": {"r²SCAN": 6.23, "r²SCAN+rVV10": 6.4, "PBEsol": 6.14, "RPBE": 5.45, "HSE06": 6.28}, "the_methods": "agree that it costs energy", "spread_eV": 0.95, "spread_%_of_r²SCAN's": 15.2, "moments_in_r²SCAN_μB": {"free SiF": 1, "the slab that is left": 1.0}}, "trials_in_r²SCAN": [{"kick_eV": 8.103, "outcome": "the Si turned back, while still moving fast sideways", "after_fs": 248, "steps_calculated": 86, "highest_rise_of_the_group's_centre_Å": 3.98, "gained_by_changes_of_spin_state_eV": 0.01, "drift_of_the_total_energy_%_of_the_kick": 1.6}, {"kick_eV": 8.549, "outcome": "SiF leaves", "after_fs": 177, "steps_calculated": 66, "highest_rise_of_the_group's_centre_Å": 4.54, "kinetic_energy_along_the_normal_eV": 0.38, "binding_that_remains_eV": 0.26, "spare_eV": 0.08, "gained_by_changes_of_spin_state_eV": 0.01, "drift_of_the_total_energy_%_of_the_kick": 0.5}, {"kick_eV": 9.019, "outcome": "SiF leaves", "after_fs": 140, "steps_calculated": 63, "highest_rise_of_the_group's_centre_Å": 4.44, "kinetic_energy_along_the_normal_eV": 0.93, "binding_that_remains_eV": 0.24, "spare_eV": 0.61, "gained_by_changes_of_spin_state_eV": 0.04, "drift_of_the_total_energy_%_of_the_kick": 1.2}], "the_slowest_flight_that_left": {"about": "In r²SCAN, after the kick of 8.549 eV. The rise, the kinetic energy and the pull are along the normal, for the centre of mass of the kicked atoms with any ligands that hung on them, less any that have broken away. Their moment is that within the PAW spheres, which hold only part of it.", "columns": ["fs", "rise_Å", "kinetic_energy_eV", "the_cell's_potential_energy_eV", "pull_back_eV_per_Å", "moment_μB"], "rows": [[8.97, 0.52, 7.55, 0.99, 3.54, 0.0], [18.73, 1.02, 5.39, 2.94, 4.67, 0.0], [30.37, 1.51, 3.32, 4.66, 3.13, 0.0], [45.29, 2.01, 2.42, 5.23, 1.19, 0.01], [64.11, 2.56, 1.76, 5.56, 1.23, 0.0], [82.23, 3.01, 1.25, 6.14, 1.05, 0.0], [108.12, 3.53, 0.79, 6.75, 0.65, 0.15], [137.54, 4.01, 0.54, 6.85, 0.4, 0.2], [176.77, 4.54, 0.38, 7.0, 0.2, 0.25]], "hardest_pull_eV_per_Å": 4.67, "at_a_rise_of_Å": 1.02, "as_SiF_comes_clear": {"angle_from_the_normal_deg": 45, "kinetic_energy_of_its_sideways_motion_eV": 0.37, "kinetic_energy_of_its_rotation_and_vibration_eV": 0.03, "kinetic_energy_of_the_slab_eV": 0.82, "largest_move_of_an_atom_of_the_slab_Å": 1.53}}, "tests_of_the_method": {"The frozen removal energy in r²SCAN on a Γ-centred 3×3 mesh": {"eV": 6.23, "difference_eV": 0.0, "difference_%": 0.0}, "The frozen removal energy in r²SCAN with harder or semicore PAW files at 600 eV": {"eV": 6.23, "difference_eV": 0.0, "difference_%": 0.0}, "The whole search in PBEsol, on the slab relaxed in it at the same lattice": {"eV": 8.15, "difference_eV": -0.18, "difference_%": -2.1, "between_eV": [8.089, 8.534], "note": "The kicks that were tried don't resolve this difference."}, "The whole search in RPBE, on the slab relaxed in it at the same lattice": {"eV": 7.47, "difference_eV": -0.85, "difference_%": -10.2, "between_eV": [7.355, 7.76]}}, "structure": {"about": "In Å, with atoms counted from 0.", "cell": [[10.872, 0.0, 0.0], [0.0, 10.872, 0.0], [0.0, 0.0, 24.4]], "symbols": ["Si", "Si", "Si", "Si", "Si", "Si", "Si", "Si", "Si", "Si", "Si", "Si", "Si", "Si", "Si", "Si", "H", "H", "H", "H", "H", "H", "H", "H", "H", "H", "H", "H", "H", "H", "H", "H", "Si", "Si", "Si", "Si", "Si", "Si", "Si", "Si", "Si", "Si", "Si", "Si", "Si", "Si", "Si", "Si", "Si", "Si", "Si", "Si", "Si", "Si", "Si", "Si", "Si", "Si", "Si", "Si", "Si", "Si", "Si", "Si", "Si", "Si", "Si", "Si", "Si", "Si", "Si", "Si", "F", "F", "F", "F"], "positions": [[5.436, 5.436, 2.928], [8.154, 8.154, 2.928], [5.436, 0.0, 2.928], [8.154, 2.718, 2.928], [0.0, 5.436, 2.928], [2.718, 8.154, 2.928], [0.0, 0.0, 2.928], [2.718, 2.718, 2.928], [9.513, 6.795, 4.287], [1.359, 9.513, 4.287], [9.513, 1.359, 4.287], [1.359, 4.077, 4.287], [4.077, 6.795, 4.287], [6.795, 9.513, 4.287], [4.077, 1.359, 4.287], [6.795, 4.077, 4.287], [4.622, 4.638, 2.007], [6.25, 6.233, 2.007], [7.356, 7.339, 2.007], [8.951, 8.968, 2.007], [4.644, 10.056, 2.0], [6.227, 0.815, 2.0], [7.338, 1.927, 2.0], [8.969, 3.509, 2.0], [0.791, 6.251, 2.0], [10.08, 4.62, 2.0], [3.533, 8.945, 2.0], [1.903, 7.362, 2.0], [0.814, 0.798, 2.007], [10.057, 10.074, 2.007], [1.92, 1.904, 2.007], [3.515, 3.532, 2.007], [8.116, 5.468, 5.644], [-0.007, 8.161, 5.646], [8.182, -0.038, 5.642], [10.878, 2.71, 5.646], [1.385, 6.785, 6.926], [4.079, 9.534, 6.909], [1.352, 1.381, 7.079], [4.093, 4.074, 7.093], [0.0, 5.435, 8.252], [2.761, 8.149, 8.236], [0.0, 0.0, 8.456], [2.705, 2.736, 8.49], [3.964, 6.829, 9.761], [6.741, 9.568, 9.73], [4.132, 1.303, 9.731], [6.908, 4.042, 9.761], [2.314, 5.883, 11.203], [4.944, 8.626, 10.923], [3.251, -0.523, 10.931], [5.929, 2.245, 10.923], [13.561, 0.038, 5.642], [5.416, 2.734, 5.644], [13.628, -5.468, 5.644], [16.327, -2.734, 5.644], [6.792, 1.337, 6.909], [9.486, 4.086, 6.926], [6.779, -4.074, 7.093], [9.52, -1.381, 7.079], [5.435, 0.0, 8.253], [8.111, 2.721, 8.236], [5.436, -5.436, 8.512], [8.167, -2.737, 8.49], [9.431, 1.404, 9.711], [12.242, 4.233, 9.783], [9.501, -4.234, 9.783], [12.313, -1.403, 9.711], [7.622, 0.522, 10.929], [10.168, 3.472, 10.501], [8.559, -5.883, 11.204], [11.577, -3.472, 10.498], [2.83, -0.139, 12.441], [5.343, 8.259, 12.443], [5.529, 2.61, 12.444], [8.044, 0.135, 12.439]], "held_atoms": [0, 1, 2, 3, 4, 5, 6, 7, 8, 9, 10, 11, 12, 13, 14, 15, 16, 17, 18, 19, 20, 21, 22, 23, 24, 25, 26, 27, 28, 29, 30, 31], "kicked_atoms": [49, 73], "direction_of_the_kick": [0, 0, 1], "moves_of_over_0.2_Å_by_the_end_of_the_trial_at_8.549_eV": {"Si 44": [0.45, 0.27, -0.21], "Si 45": [-0.19, -0.36, -0.03], "Si 46": [-0.1, -0.04, 0.27], "Si 48": [0.18, 0.24, -0.54], "Si 49": [-0.6, 0.01, 4.78], "Si 50": [-0.39, 0.49, 0.85], "Si 60": [-0.09, -0.06, 0.18], "Si 64": [-0.08, -0.16, 0.16], "Si 67": [0.06, 0.23, 0.32], "Si 68": [-0.16, -0.32, 0.08], "Si 69": [0.1, -0.22, 0.09], "Si 70": [0.17, -0.17, -0.06], "Si 71": [0.03, 0.22, 0.13], "F 72": [-0.98, 1.17, 0.11], "F 73": [-1.43, 1.58, 4.18], "F 74": [0.19, -0.06, 0.15], "F 75": [-0.24, -0.25, 0.13]}}, "run_times": ["r²SCAN relaxation in VASP (76 atoms): 353 s on 32 vCPUs (AMD EPYC).", "single point in VASP (r²SCAN), 8 runs (74 to 76 atoms): 125 to 917 s each on 32 vCPUs (AMD EPYC, Intel Xeon).", "single points of a free atom or molecule in VASP, in several spin states (r²SCAN), 4 runs (2 atoms): 42 to 68 s each on 16 vCPUs (AMD EPYC, Intel Xeon).", "a leg of a r²SCAN trajectory in VASP, 7 runs (76 atoms): 1,047 to 4,997 s each on 32 vCPUs (AMD EPYC, Intel Xeon).", "PBEsol relaxation in VASP (76 atoms): 210 s on 32 vCPUs (Intel Xeon).", "a leg of a PBEsol trajectory in VASP, 2 runs (76 atoms): 2,545 to 2,901 s each on 32 vCPUs (AMD EPYC).", "single point in VASP (PBEsol), 2 runs (74 atoms): 155 to 189 s each on 32 vCPUs (AMD EPYC, Intel Xeon).", "single points of a free atom or molecule in VASP, in several spin states (PBEsol), 2 runs (2 atoms): 24 to 170 s each on 16 vCPUs (AMD EPYC).", "RPBE relaxation in VASP (76 atoms): 260 s on 32 vCPUs (AMD EPYC).", "a leg of a RPBE trajectory in VASP, 3 runs (76 atoms): 2,448 to 3,499 s each on 32 vCPUs (AMD EPYC, Intel Xeon).", "single point in VASP (RPBE), 3 runs (74 atoms): 121 to 265 s each on 32 vCPUs (AMD EPYC).", "single points of a free atom or molecule in VASP, in several spin states (RPBE), 3 runs (2 atoms): 23 to 30 s each on 16 vCPUs (AMD EPYC, Intel Xeon).", "single points in VASP (r²SCAN, r²SCAN+rVV10, PBEsol, RPBE), 2 runs (74 to 76 atoms): 167 to 280 s each on 32 vCPUs (AMD EPYC, Intel Xeon).", "single points of a free atom or molecule in VASP, in several spin states (r²SCAN, r²SCAN+rVV10, PBEsol, RPBE) (2 atoms): 60 s on 16 vCPUs (AMD EPYC).", "r²SCAN single point in VASP, with Bader's charges by critic2 (76 atoms): 73 s on 32 vCPUs (Intel Xeon).", "single points in VASP (r²SCAN, HSE06), 2 runs (74 to 76 atoms): 576 to 1,535 s each on 32 vCPUs (AMD EPYC).", "single points of a free atom or molecule in VASP, in several spin states (r²SCAN, HSE06) (2 atoms): 59 s on 16 vCPUs (AMD EPYC)."]}